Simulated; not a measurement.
{"formula": "La2Pd2Al3", "space_group": "C2/m", "property": "plasma frequency and Fermi velocity", "method": {"name": "r²SCAN", "program": "The DFT code and BoltzTraP2 26.3.1", "known_error": "In our tests on 28 metals, its plasma frequencies missed the measured ones by 13% in the median and were mostly too high, most of all in the magnets Fe and FeSn, at 1.7 and 2.6 times the measured."}, "notes": ["BoltzTraP2 interpolated the bands from 1024 irreducible k-points. The sums over the Fermi surface are at 300 K, without spin–orbit coupling. The plasma frequency is Drude's, unscreened. All electrons are taken to have one mean free path λ, which isn't calculated. Correlations that make electrons heavier are left out."], "values": {"plasma_frequency_eV": 3.78, "rms_fermi_velocity_1e5_m_per_s": 4.33, "resistivity_times_mean_free_path_1e-16_ohm_m2": 16.0, "lowest_plasma_frequency_eV": 3.24, "highest_plasma_frequency_eV": 4.19, "resistivity_times_mean_free_path_along_best_axis_1e-16_ohm_m2": 14.1, "resistivity_times_mean_free_path_along_worst_axis_1e-16_ohm_m2": 20.7}, "structure": {"cell": {"a": 11.134, "b": 4.268, "c": 7.332, "beta": 119.75}, "sites": [["La", "4i", 0.3635, 0, 0.2278], ["Pd", "4i", 0.3643, 0, 0.787], ["Al", "2a", 0, 0, 0], ["Al", "4i", 0.1485, 0, 0.4307]], "relaxed_in": "r²SCAN", "starting_structure": "a calculated one from the Alexandria database"}, "ground_state": {"method": "r²SCAN", "program": "dft", "energy_above_hull_meV_per_atom": 33, "magnetic_order": "none"}, "notes_on_the_results": {"notes": ["The plasma frequency is 4.19 eV along b, 3.84 at 17° from c and 3.24 at 17° from the normal to the bc plane, with a root mean square of 3.78. On their own k-mesh, these sums have 0.63 states per eV and atom at the Fermi level.", "The resistivity times λ is 14.1 × 10⁻¹⁶ Ω m² at 11° from c, 14.7 along b and 20.7 at 11° from the normal to the bc plane, with a harmonic mean of 16.0."]}, "run_times": {"this_property": ["r²SCAN single point with band energies, 5 runs (7 atoms, 288 k-points): from 10 s (bands at 144 k-points) to 18 s (bands at 1,024 k-points) on 16 vCPUs (AMD EPYC), summing to 61 s.", "BoltzTraP2, band interpolation and Boltzmann transport, 3 runs (7 atoms): from 5 s (5 bands, 144 irreducible k-points) to 7 s (5 bands, 1,024 irreducible k-points) on 4 vCPUs (AMD EPYC), summing to 17 s.", "Together these used 17 vCPU-minutes."]}}